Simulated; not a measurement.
{"formula": "Nb15MoO40F", "space_group": "C2", "property": "refractive index and optical absorption", "method": {"name": "r²SCAN by independent particles, moved to HSE06's gap, without excitons, local fields, phonons or spin–orbit coupling", "program": "dft", "known_error": "In our tests on 54 crystals with direct gaps over 1.2 eV, it missed the refractive index measured below the gap by 3% on average, while Abbe numbers were about a quarter too high, and absorption near the edge was often only half the measured."}, "notes": ["The onsets share the error of HSE06's gap. In our tests on 25 oxides of early transition metals to which it gave 2 to 4 eV, HSE06 missed the measured gap, mostly an edge of absorption, by 0.4 eV on average, and was usually too wide.", "Coordinates of k are in the reciprocal axes of the conventional cell.", "The remaining notes are on the crystal's structure and ground state.", "The gap in r²SCAN is typically 20 to 30% too narrow, by our tests."], "structure": {"cell": {"a": 22.294, "b": 3.861, "c": 20.269, "beta": 114.35}, "sites": [["Nb", "2a", 0, 0, 0], ["Nb", "4c", 0.0051, 0.004, 0.2713], ["Nb", "4c", 0.0984, 0.5077, 0.6873], ["Nb", "4c", 0.13, 1.0041, 0.9217], ["Nb", "4c", 0.1355, 0.9523, 0.1935], ["Nb", "4c", 0.1403, 0.9916, 0.4652], ["Nb", "4c", 0.2288, 0.4969, 0.6109], ["Nb", "4c", 0.2349, 0.5021, 0.8834], ["Mo", "2b", 0, 0.2497, 0.5], ["O", "4c", 0.0117, 0.5027, 0.7174], ["O", "4c", 0.0187, 0.501, 0.5783], ["O", "4c", 0.0663, 1.0018, 0.8246], ["O", "4c", 0.0661, 0.9899, 0.0968], ["O", "4c", 0.0697, -0.0025, 0.2388], ["O", "4c", 0.0683, 1.005, 0.9628], ["O", "4c", 0.0708, 1.0021, 0.5128], ["O", "4c", 0.0711, 0.9989, 0.3762], ["O", "4c", 0.0733, 1.0035, 0.6859], ["O", "4c", 0.1376, 0.4866, 0.199], ["O", "4c", 0.1492, 0.5025, 0.9173], ["O", "4c", 0.1513, 0.4982, 0.4935], ["O", "4c", 0.1549, 0.502, 0.6414], ["O", "4c", 0.1578, 0.5026, 0.7801], ["O", "4c", 0.2043, 1.0021, 0.0218], ["O", "4c", 0.2063, -0.0043, 0.1589], ["O", "4c", 0.2079, 0.993, 0.2985], ["O", "4c", 0.2083, 1.001, 0.4354], ["O", "4c", 0.2112, 0.9984, 0.584], ["O", "4c", 0.2108, 1.0022, 0.8857], ["F", "2a", 0, 0.4992, 0]], "relaxed_in": "r²SCAN", "starting_structure": "a calculated one from the Materials Project"}, "values": {"refractive_index_at_long_wavelengths": 2.19, "electronic_permittivity": 4.81, "refractive_index_at_589_nm": 2.28, "refractive_index_at_589_nm_by_polarisation": {"along b": 2.2, "at 16° from a": 2.27, "at 40° from c": 2.35}, "birefringence_at_long_wavelengths": 0.131, "birefringence_at_589_nm": 0.151, "abbe_number": 19, "onset_of_direct_absorption_at_1_per_μm_eV": 4.07, "onset_above_band_gap_eV": 0.77, "onset_of_direct_absorption_at_10_per_μm_eV": 4.41, "direct_absorption_at_589_nm_per_μm": 0, "efficiency_of_an_ideal_solar_cell_0.5_μm_thick_by_direct_absorption_percent": 0.1}, "ground_state": {"method": "r²SCAN", "program": "dft", "energy_above_hull_meV_per_atom": 16, "magnetic_order": "none"}, "notes_on_the_results": {"notes": ["Every transition is moved up by 0.95 eV, which makes the least direct gap 3.45 eV, as in HSE06. The band gap in HSE06 is 3.30 eV, and without phonons nothing is absorbed between the two.", "The transition across r²SCAN's least direct gap, at the zone-boundary point k = (1, 0, −0.5), is forbidden or nearly so: its Kane energy 2|p|²/m is under 0.01 eV. The first transition at that point whose mean Kane energy is 1 eV or more lies 1.05 eV higher.", "Direct absorption that is under 1 per μm, but can still matter in a thick piece, begins at the least direct gap of 3.45 eV.", "The polarisations' onsets lie close together: their spread, from where one reaches 1 per μm to where all do, is 0.04 eV.", "Up to 10 eV, the mean ε₂, smoothed, has a peak of 8.2 at 6.1 eV."]}, "run_times": {"this_property": ["HSE06 single point with band energies (57 atoms, 12 k-points, bands at 5 k-points): 2.3 min on 32 vCPUs (AMD EPYC).", "r²SCAN single point with independent-particle optics, 2 runs (57 atoms, 40 k-points): 1.8 min (1 k-point for the optics, 169 empty bands) and 66 min (249 empty bands) on 16 vCPUs (AMD EPYC).", "Together these used 19 vCPU-hours."]}}